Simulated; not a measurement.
{"formula": "MgSi0.875Ge0.125N2", "space_group": "Pna2_1", "property": "random alloy", "of": {"alloy": "MgSi1-xGexN2", "x": 0.125}, "method": {"name": "r²SCAN on a special quasirandom cell of 128 atoms, at 0 K and without the entropy of mixing; the gap is HSE06's without spin–orbit coupling, self-consistent on one k-point, plus what a dense mesh adds in the end members, and with degenerate band edges averaged", "program": "The DFT code, and icet 4.0 for the arrangement", "known_error": "In our tests on crystals other than halides to which it gave 4 to 6 eV, HSE06 missed 14 measured band gaps by 0.4 eV on average, nearly always too narrow, and 28 edges of absorption by as much, either way."}, "notes": ["In our tests two codes' mixing energies differed by up to 1.3 meV per atom, which here would be 0.05 eV in the interaction parameter.", "The cell holds only 4 Ge atoms, so it is a rough stand-in for a random alloy, above all for the bowing.", "The distances are means over each shared site's 4 nearest atoms.", "The formation energy is relative to hcp Mg, diamond Ge, diamond Si and N₂ molecules.", "Coordinates of k are in the reciprocal axes of the conventional cell."], "values": {"band_gap_eV": 5.35, "band_gap_with_spin_orbit_eV": 5.35, "gap_type": "indirect", "valence_top_at": "zone-boundary point k = (0, 0.5, 0.5)", "conduction_bottom_at": "Γ", "least_direct_gap_eV": 5.79, "bowing_at_this_x_eV": 0.36, "end_members_gaps_in_this_structure_eV": {"MgSiN2": 5.53, "MgGeN2": 4.14}, "mixing_energy_meV_per_atom": 2.9, "interaction_parameter_eV_per_shared_site": 0.106, "formation_energy_eV_per_atom": -1.287, "density_g_per_cm3": 3.32, "volume_Å3_per_atom": 10.74, "volume_above_vegards_law_percent": 0.0, "mean_nearest_neighbour_distances_Å": {"Si–N": 1.75, "Ge–N": 1.85}}, "structure": {"cell": {"a": 5.3, "b": 6.472, "c": 5.008}, "sites": [["Mg", "4a", 0.0848, 0.1229, 0], [{"Si": 0.875, "Ge": 0.125}, "4a", 0.0705, 0.6255, 0.0117], ["N", "4a", 0.0498, 0.5967, 0.3603], ["N", "4a", 0.1083, 0.1542, 0.4207]], "relaxed_in": "r²SCAN", "starting_structure": "one between the relaxed MgSiN2 and MgGeN2, both begun in the structure of MgSiN2, which is a calculated one from the Materials Project"}, "ground_state": {"method": "r²SCAN", "program": "dft", "energy_above_hull_meV_per_atom": 3}, "notes_on_the_results": {"notes": ["The bowing is of the gap from zone-boundary point k = (0, 0.5, 0.5) to Γ, which is 5.53 eV in MgSiN2 and 4.41 in MgGeN2.", "The structure is the supercell's average, in MgSiN2's symmetry, and the atoms lie up to 0.10 Å from its sites. A learned potential took the relaxation's first steps, and DFT finished it."]}, "run_times": {"this_property": ["r²SCAN single point, 2 runs (16 atoms): 9 s (72 k-points, spin-polarised) and 10 s (240 k-points) on 4 vCPUs (AMD EPYC).", "r²SCAN relaxation (16 atoms, 72 k-points, 5 steps): 9 s on 4 vCPUs (AMD EPYC).", "r²SCAN single point with band energies (16 atoms, 72 k-points, bands at 93 k-points): 6 s on 16 vCPUs (AMD EPYC).", "r²SCAN single point with band energies (16 atoms, 72 k-points, bands at 15 k-points): 9 s on 4 vCPUs (AMD EPYC).", "The learned potential PET-MAD, first guess at the structure, which DFT may not use (16 atoms): 10 s on 4 vCPUs (Intel Xeon).", "r²SCAN single point, 4 runs (16 atoms): from 16 s (64 k-points) to 29 s (48 k-points, spin-polarised) on 4 vCPUs, summing to 91 s.", "r²SCAN relaxation (16 atoms, 48 k-points, 5 steps): 17 s on 4 vCPUs (Intel Xeon).", "r²SCAN relaxation (128 atoms, 2×2×2 k-mesh, 4 steps): 73 s on 16 vCPUs (Intel Xeon).", "r²SCAN single point with band energies, 4 runs (16 atoms): from 7 s (8 k-points, bands at 2 k-points) to 38 s (54 k-points, bands at 63 k-points) on 4 vCPUs (Intel Xeon), summing to 67 s.", "r²SCAN single point with band energies (128 atoms, 1 k-point, bands at 2 k-points): 20 s on 16 vCPUs (Intel Xeon).", "The learned potential PET-MAD, relaxations of the shaken end members, with the choice of their supercell (128 atoms): 37 s on 4 vCPUs (Intel Xeon).", "HSE06 single point with band energies, 4 runs (16 atoms, bands at 2 k-points): from 19 s (36 k-points) to 41 s (8 k-points) on 16 vCPUs (Intel Xeon), summing to 1.8 min.", "icet and the learned potential PET-MAD, search for a special quasirandom structure, and its relaxation to start DFT from (128 atoms): 48 s on 4 vCPUs (AMD EPYC).", "r²SCAN+SOC single point with band energies, 2 runs (16 atoms, 8 k-points, bands at 2 k-points): 15 to 21 s each on 4 vCPUs (Intel Xeon).", "HSE06 single point with unfolded bands (128 atoms, 1 k-point, bands at 2 k-points): 14 min on 16 vCPUs (Intel Xeon).", "Together these used 5.1 vCPU-hours.", "Its runs, timed or not, include those on its pure end members."]}}